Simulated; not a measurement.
{"formula": "La2PdAu4Ga3", "space_group": "P-4m2", "property": "electric field gradients and quadrupole couplings", "method": {"name": "r²SCAN", "program": "our DFT code", "known_error": "These runs use's own PAW data, which differ from the ground state's."}, "notes": ["The gradients are for atoms at rest. Vzz is the tensor's principal value of largest size. A coupling is the size of eQVzz/h, for the isotope's tabulated quadrupole moment Q (Stone, IAEA, INDC(NDS)-0833, 2021). A site's number counts its element's sites in the structure's order.", "Spin–orbit coupling is left out, which can move the gradients at and beside Au. In our tests it moved some heavy elements' by next to nothing, and Bi's in Bi₂Se₃ by over half."], "caution": "Some of these results are doubtful; see the notes after them.", "values": {"sites": {"La": {"Vzz_1e21_V_per_m2": -3.37, "asymmetry": 0.57, "isotope": "139La", "quadrupole_coupling_size_MHz": 16.8, "highest_NQR_line_MHz": 3.47}, "Pd": {"Vzz_1e21_V_per_m2": 3.79, "asymmetry": 0.0, "isotope": "105Pd", "quadrupole_coupling_size_MHz": 60.5, "highest_NQR_line_MHz": 18.1}, "Au1": {"Vzz_1e21_V_per_m2": -6.48, "asymmetry": 0.0, "Vzz_axis": "along c", "isotope": "197Au", "quadrupole_coupling_size_MHz": 85.6, "highest_NQR_line_MHz": 42.8}, "Au2": {"Vzz_1e21_V_per_m2": -7.45, "asymmetry": 0.0, "Vzz_axis": "along c", "isotope": "197Au", "quadrupole_coupling_size_MHz": 98.6, "highest_NQR_line_MHz": 49.3}, "Au3": {"Vzz_1e21_V_per_m2": 9.88, "asymmetry": 0.61, "Vzz_axis": "at right angles to c", "isotope": "197Au", "quadrupole_coupling_size_MHz": 131, "highest_NQR_line_MHz": 69.3}, "Ga1": {"Vzz_1e21_V_per_m2": -3.15, "asymmetry": 0.0, "isotope": "69Ga", "quadrupole_coupling_size_MHz": 13.0, "highest_NQR_line_MHz": 6.51}, "Ga2": {"Vzz_1e21_V_per_m2": -0.88, "asymmetry": 0.41, "isotope": "69Ga", "quadrupole_coupling_size_MHz": 3.63, "highest_NQR_line_MHz": 1.87}}}, "structure": {"cell": {"a": 4.411, "c": 10.765}, "sites": [["La", "2g", 0, 0.5, 0.244], ["Pd", "1a", 0, 0, 0], ["Au", "1c", 0.5, 0.5, 0.5], ["Au", "1d", 0, 0, 0.5], ["Au", "2g", 0, 0.5, 0.8591], ["Ga", "1b", 0.5, 0.5, 0], ["Ga", "2g", 0, 0.5, 0.6267]], "relaxed_in": "r²SCAN", "starting_structure": "a calculated one from the Alexandria database"}, "ground_state": {"method": "r²SCAN", "program": "our DFT code", "energy_above_hull_meV_per_atom": 75, "magnetic_order": "none"}, "notes_on_the_results": {"notes": ["By Löwdin's projections in our DFT code, Au1's d orbitals hold 9.59 electrons, and dxy + dx²−y² − (dxz + dyz)/2 − dz² is +0.02, with z along the axis of Vzz; Au2's d orbitals hold 9.58 electrons, and dxy + dx²−y² − (dxz + dyz)/2 − dz² is +0.02, with z along the axis of Vzz; Au3's d orbitals hold 9.57 electrons, and dxy + dx²−y² − (dxz + dyz)/2 − dz² is −0.04, with z along the axis of Vzz. These counts move charge from anions to cations, so they compare only between sites with like neighbours, and to about 0.03 electron. A positive imbalance makes Vzz more positive, but uneven p orbitals, which aren't counted, often outweigh it.", "The gradient at Pd is what is left of large parts that cancel. In our repeats of gradients over 0.3 × 10²¹ V/m² that passed our other checks, our DFT code's and VASP's sizes differed by over a quarter at 3 of 36 sites of Pd.", "The gradient at Au1, Au2 and Au3 is less sure than the known error says. Those of linear gold(I) were 11 to 38% too small, and those of square-planar gold(III) up to 1.9 mm/s off, most of all where the measured one is near zero.", "At La, Pd, Ga1 and Ga2, a coarser mesh of k-points may change the gradient by up to a quarter, or by 0.04 × 10²¹ V/m² where it is small."]}, "run_times": {"this_property": ["Our DFT code, r²SCAN single point with electric field gradients (10 atoms, 1,960 k-points): 2.0 min on 4 vCPUs (Intel Xeon).", "Our DFT code, r²SCAN single point with electric field gradients on a coarser k-mesh as a check (10 atoms, 864 k-points): 79 s on 4 vCPUs (Intel Xeon).", "Our DFT code, r²SCAN single point (10 atoms, 432 k-points): 73 s on 4 vCPUs (Intel Xeon).", "Together these used 18 vCPU-minutes."]}}